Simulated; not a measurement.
{"formula": "TaCoAu", "space_group": "I4mm", "property": "plasma frequency and Fermi velocity", "method": {"name": "r²SCAN", "program": "The DFT code and BoltzTraP2 26.3.1", "known_error": "In our tests on 28 metals, its plasma frequencies missed the measured ones by 13% in the median and were mostly too high, most of all in the magnets Fe and FeSn, at 1.7 and 2.6 times the measured."}, "notes": ["BoltzTraP2 interpolated the bands from 614 irreducible k-points. The sums over the Fermi surface are at 300 K, without spin–orbit coupling, averaged over magnetic domains. The plasma frequency is Drude's, unscreened. All electrons are taken to have one mean free path λ, which isn't calculated. Correlations that make electrons heavier are left out.", "These are the figures of the magnetic order that is given, and can change much with that order.", "The remaining notes are on the crystal's structure and ground state.", "r²SCAN puts the magnetic metals Cr, Fe and Co too low in energy beside many of their compounds, so one that has been made can seem unstable, most of all where that element is among its competing phases.", "r²SCAN can give a metal moments that are too large, or that the real one lacks, and can choose the wrong order."], "caution": "The crystal's structure or ground state is in some doubt; see the notes after the results.", "structure": {"cell": {"a": 3.257, "c": 8.584}, "sites": [["Ta", "2a", 0, 0, 0], ["Co", "2a", 0, 0, 0.3576], ["Au", "2a", 0, 0, 0.6837]], "relaxed_in": "r²SCAN", "starting_structure": "a calculated one from the Alexandria database"}, "values": {"plasma_frequency_eV": 1.56, "rms_fermi_velocity_1e5_m_per_s": 2.74, "resistivity_times_mean_free_path_1e-16_ohm_m2": 58.0, "lowest_plasma_frequency_eV": 1.18, "highest_plasma_frequency_eV": 1.71, "resistivity_times_mean_free_path_along_best_axis_1e-16_ohm_m2": 49.3, "resistivity_times_mean_free_path_along_worst_axis_1e-16_ohm_m2": 89.5}, "ground_state": {"method": "r²SCAN", "program": "dft", "energy_above_hull_meV_per_atom": 43, "magnetic_order": "antiferromagnetic"}, "notes_on_the_results": {"notes": ["The plasma frequency is 1.71 eV in the ab plane and 1.18 along c, with a root mean square of 1.56. On their own k-mesh, these sums have 0.19 states per eV and atom at the Fermi level.", "The resistivity times λ is 49.3 × 10⁻¹⁶ Ω m² in the ab plane and 89.5 along c, with a harmonic mean of 58.0.", "The remaining notes are on the crystal's structure and ground state.", "In its magnetic order, a distortion strains the crystal by up to 2.1%, which is averaged out in the structure that is given."]}, "run_times": {"this_property": ["r²SCAN single point with band energies, 3 runs (6 atoms, 972 k-points, spin-polarised): from 19 s (bands at 320 k-points) to 32 s (bands at 614 k-points) on 16 vCPUs (AMD EPYC), summing to 74 s.", "BoltzTraP2, band interpolation and Boltzmann transport, 2 runs (6 atoms, 6 bands): 6 s (234 irreducible k-points) and 6 s (614 irreducible k-points) on 4 vCPUs (AMD EPYC).", "Together these used 21 vCPU-minutes."]}}